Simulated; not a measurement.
{"formula": "BaMo3(BO3)4", "space_group": "C2", "property": "refractive index and optical absorption", "method": {"name": "r²SCAN+U by independent particles, moved to HSE06's gap, without excitons, local fields, phonons or spin–orbit coupling", "program": "dft", "known_error": "We have no test on magnets, and in our tests on 54 other crystals with direct gaps over 1.2 eV, it missed the refractive index measured below the gap by 3% on average."}, "notes": ["In a magnet one shift for all transitions is crude, and those within an ion's own shell, which colour many such crystals, are missing.", "The onsets share the error of HSE06's gap. In our one test on a magnet of a 4d or 5d metal HSE06's gap was about 2 eV wider than the measured one, and in 44 magnetic insulators of 3d metals it missed by 0.7 eV on average.", "The remaining notes are on the crystal's structure and ground state.", "The gap in r²SCAN+U may be too narrow, but a U on Mo or W can also open a gap in a crystal that is really a metal.", "r²SCAN+U can choose the wrong magnetic order, or give one to a crystal that really has none.", "With a U, an order of the d orbitals can distort a crystal far more than it really does."], "caution": "Some of these results are doubtful; see the notes after them.", "structure": {"cell": {"a": 7.881, "b": 9.833, "c": 6.368, "beta": 111.31}, "sites": [["Ba", "2a", 0, 0, 0], ["Mo", "2a", 0, 0.4409, 0], ["Mo", "4c", 0.2229, 0.7763, 0.5573], ["B", "2b", 0, 0.0587, 0.5], ["B", "2b", 0, 0.4984, 0.5], ["B", "4c", 0.2203, 0.7189, 0.0646], ["O", "2b", 0, 0.6378, 0.5], ["O", "2b", 0, 0.9166, 0.5], ["O", "4c", 0.0631, 0.4276, 0.354], ["O", "4c", 0.0894, 0.1226, 0.3826], ["O", "4c", 0.1797, 0.7887, 0.2196], ["O", "4c", 0.182, 0.5832, 0.0175], ["O", "4c", 0.1992, 0.2897, 0.07]], "relaxed_in": "r²SCAN+U (U = 2.7 eV on Mo)", "starting_structure": "a calculated one from the Alexandria database"}, "values": {"refractive_index_at_long_wavelengths": 2.02, "electronic_permittivity": 4.08, "refractive_index_at_589_nm": 2.0, "refractive_index_at_589_nm_by_polarisation": {"at 39° from c": 1.93, "along b": 2.02, "at 17° from a": 2.04}, "birefringence_at_long_wavelengths": 0.112, "birefringence_at_589_nm": 0.102, "abbe_number": null, "onset_of_direct_absorption_at_1_per_μm_eV": 1.16, "onset_above_band_gap_eV": 0.13, "onset_of_direct_absorption_at_10_per_μm_eV": 4.35, "direct_absorption_at_589_nm_per_μm": 0.5, "efficiency_of_an_ideal_solar_cell_0.5_μm_thick_by_direct_absorption_percent": 16.9}, "ground_state": {"method": "r²SCAN+U", "program": "dft", "energy_above_hull_meV_per_atom": 66, "magnetic_order": "antiferromagnetic"}, "notes_on_the_results": {"notes": ["Every transition is moved up by 0.07 eV, which makes the least direct gap 1.03 eV, as in HSE06. That is also its band gap.", "The transition across r²SCAN+U's least direct gap is forbidden or nearly so: its Kane energy 2|p|²/m is under 0.01 eV. No transition at that point up to 3.0 eV higher has a mean Kane energy of 1 eV.", "Some polarisation reaches 1 per μm at 1.10 eV, and at 1.20 eV all of them do, a spread of 0.10 eV. The first polarisation lies at 43° from c and the last along b, 90° apart.", "Up to 8 eV, the mean ε₂, smoothed by 0.1 eV, has peaks of 0.86 at 1.4 eV, 0.20 at 2.5 eV, 0.65 at 3.5 eV and 1.7 at 5.1 eV.", "Light of 589 nm lies above the direct gap, so the index there is the real part of a complex one, which we haven't tested and which can change fast with the wavelength. The mean index rises by 0.0251 from 656 to 486 nm, for an Abbe number of 39.6, which doesn't count, since the crystal absorbs at or near those wavelengths.", "Sunlight (AM1.5G) offers 46.4 mA/cm² above the band gap of 1.03 eV, of which a film 500 nm thick on a mirror, with no reflection at its front, absorbs 25.3. With only the radiative loss of a perfect absorber with that gap, a film's efficiency would be 16.9%.", "HSE06 can hold up moments and open a false gap in a compound of a 4d or 5d metal that is really a metal, as many ruthenates and molybdates are.", "The remaining notes are on the crystal's structure and ground state.", "The crystal's relaxation began in space group R32 with 20 atoms in the primitive cell, and didn't keep that symmetry.", "Against the structure on which the magnetic orders were first compared, the lowest one's relaxation shifts atoms by up to 0.11 Å.", "A U works against bonds between atoms of Mo or W, and favours moments in their place. In this crystal, atoms of Mo or W have moments, and their polyhedra share edges or faces. Not all such neighbours really bond. But if these do, their moments, their couplings and the gap may be false, and a form with shorter bonds may be more stable. An oxide may also seem much more stable than it is: of 36 with such moments, the U lowered the energy above the hull in 28, and by over 100 meV per atom in 11."]}, "run_times": {"this_property": ["HSE06 single point with band energies, 2 runs (40 atoms, 18 k-points, bands at 5 k-points, spin-polarised): 1.9 to 2.4 min each on 16 vCPUs (AMD EPYC).", "PBEsol+U single point, 2 runs (40 atoms, 9 k-points, spin-polarised): 21 to 25 s each on 4 vCPUs (AMD EPYC).", "PBEsol+U search for the lowest filling of the orbitals (40 atoms, 9 k-points, spin-polarised, light settings): 5.2 min on 4 vCPUs (AMD EPYC).", "r²SCAN+U single point with independent-particle optics (40 atoms, 96 k-points, 48-point k-mesh for the optics, 282 bands, k·p interpolation between the k-points, spin-polarised): 3.2 min on 16 vCPUs (AMD EPYC).", "r²SCAN+U single point with independent-particle optics (40 atoms, 96 k-points, 1 k-point for the optics, 90 empty bands, spin-polarised): 1.8 min on 16 vCPUs (AMD EPYC).", "Together these used 2.9 vCPU-hours."]}}